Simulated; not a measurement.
{"formula": "HfZr5Al3", "space_group": "P6_3/mcm", "property": "optical response and colour of a metal", "method": {"name": "r²SCAN", "program": "dft", "known_error": "In our tests on 21 metals, its reflectance near 633 nm missed the measured one by 4 percentage points in the median, but by 19 to 28 in copper, TiN and AuAl₂, and in an earlier test by 38 in VN."}, "notes": ["The spectrum is that of independent particles, without local fields or spin–orbit coupling. The free electrons' damping isn't calculated, but taken as 0.1 eV. The transitions between bands are smeared by 0.1 eV, and their lifetimes, which would smooth peaks and dips, are left out.", "A reflectance is a flat surface's at normal incidence, and the colour is that of its mirror reflection in daylight. They and ε are means over polarisations. The film is free-standing and has that mean ε, and the sunlight is AM1.5G. The sphere is far smaller than the wavelength, and a value for a range is a mean over photon energy. The dip is the lowest clear local minimum from 390 to 750 nm, and its place is only rough.", "The lowest plasmon is taken as the first energy at which ε₁ rises through zero with an ε₂ under 2, or under 5 if that zero is sharp. The strongest peak of energy loss can lie far higher. Over 8 eV ε₁ often grazes zero, so the plasmon can be many eV wide, and another zero could have counted. Its energy hasn't been tested against measurement."], "structure": {"cell": {"a": 8.462, "c": 5.928}, "sites": [["Hf", "2b", 0, 0, 0], ["Zr", "4d", "1/3", "2/3", 0], ["Zr", "6g", 0.3333, 0, 0.25], ["Al", "6g", 0.668, 0, 0.25]], "relaxed_in": "r²SCAN", "starting_structure": "a calculated one from the Alexandria database"}, "values": {"unscreened_plasma_energy_of_free_electrons_eV": 3.6, "least_unscreened_plasma_energy_over_polarisations_eV": 3.18, "polarisation_of_plasmon_and_onset": "along c", "lowest_plasmon_eV": 15.55, "interband_onset_eV": null, "reflectance_percent": {"450 nm": 52, "550 nm": 52, "633 nm": 49, "650 nm": 49}, "permittivity_at_633_nm": {"ε1": 7.4, "ε2": 20}, "dip_in_reflectance": {"wavelength_nm": 500, "reflectance_percent": 48}, "interband_ε2": {"0.5 eV": 28, "0.75 eV": 19, "1 eV": 26, "1.25 eV": 26, "1.5 eV": 24, "2 eV": 21, "3 eV": 20, "5 eV": 8.0}, "colour_CIELAB": {"L*": 77, "a*": 0, "b*": -1, "C*": 1}, "sunlight_absorbed_by_an_opaque_piece_percent": 46, "daylight_through_a_10_nm_film_percent": 22, "width_of_hyperbolic_range_eV": 0.0, "absorption_of_a_small_sphere_in_water_um2_per_um3": {"400 to 700 nm": 12, "700 to 1350 nm": 5.1}, "mean_interband_ε2_from_800_to_2500_nm": 24}, "ground_state": {"method": "r²SCAN", "program": "dft", "energy_above_hull_meV_per_atom": 25, "magnetic_order": "none"}, "notes_on_the_results": {"notes": ["The free electrons' plasma energy is 3.60 eV (3.2 across c and 4.3 along c). The plasmon is given for light polarised along c, where the crystal conducts best. That polarisation's ε₁ first rises through zero at 0.92 eV, but with an ε₂ of 14 that is too damped to count as a plasmon. The lowest zero that is sharp, or has little loss, is the plasmon at 15.55 eV.", "Up to 8 eV, the mean ε₂ of the transitions between bands has local peaks of 28 at 1.1 eV and 7.4 at 7.0 eV. For light polarised along c, the ε₂ of the transitions between bands is already over 1 at 0.3 eV, the lowest energy that is looked at, so no onset is given. A clear window, in which it stays under 1 just above the plasmon, is looked for only where the plasmon lies under 5 eV.", "At 633 nm, depending on the polarisation, it reflects 52% across c and 43% along c, a contrast of 9 points.", "The absorption of a small sphere of it in water has no strong, clear peak between 0.5 and 5 eV, but rises to 68 μm² per μm³ by 5 eV. The sphere's plasmon needs ε₁ near −3.5 and a small ε₂.", "From 6.25 eV to 6.85 eV, ε₁ is negative for one polarisation and positive for another, and that is the widest of several such stretches. But to count as hyperbolic it has to be larger in size than ε₂ in both, and no such range is 0.05 eV wide. Within that stretch it comes nearest at 6.44 eV, where ε is 0.41 + 5.6i across c and −0.99 + 7.3i along c."]}, "run_times": {"this_property": ["r²SCAN single point with independent-particle optics (18 atoms, 200 k-points, 263 bands, k·p interpolation between the k-points): 2.8 min on 4 vCPUs (AMD EPYC)."]}}